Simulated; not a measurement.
{"formula": "SrMnSb2", "space_group": "P4/nmm", "property": "Mössbauer parameters", "of": {"nucleus": "121Sb"}, "method": {"name": "r²SCAN+rVV10", "program": "dft", "known_error": "In our tests its isomer shifts missed 16 measured ones by 0.5 mm/s on average, and its quadrupole couplings missed 83 measured ones of various elements, three of them Sb's, by 10% in the median."}, "notes": ["The parameters are for atoms at rest. Velocities are for the γ ray of 37.13 keV. The coupling is eQVzz, for the ground level's tabulated quadrupole moment Q of −543 mb (Stone, IAEA, INDC(NDS)-0833, 2021). A site's number counts its element's sites in the structure's order.", "The hyperfine field rests on the calculated magnetic order, leaves out its orbital and dipolar parts, and isn't given as a value. At Sb in Pd₂MnSb it was 15% too large (Phys. Rev. C 13, OSTI 7362589).", "The isomer shift is against InSb, from the density at the nucleus by a straight line that is fitted to the measured shifts of 16 sites. In our tests that line put InSb itself at +0.47 mm/s, and not at zero. How well it ranks similar crystals hasn't been tested.", "Spin–orbit coupling is left out, which can move the gradients at and beside Sb. In our tests it moved some heavy elements' by next to nothing, and Bi's in Bi₂Se₃ by over half.", "The gradients are those of the magnetic state, whose order, uneven filling of the orbitals or slight distortion can give a site a gradient or an asymmetry that the structure's symmetry forbids.", "The remaining notes are on the crystal's structure and ground state.", "r²SCAN+rVV10 can give a metal moments that are too large, or that the real one lacks, and can choose the wrong order."], "values": {"sites": {"Sb1": {"isomer_shift_mm_per_s": -1.2, "quadrupole_coupling_mm_per_s": 21.85, "Vzz_1e21_V_per_m2": -49.8, "asymmetry": 0, "Vzz_axis": "along c", "contact_hyperfine_field_T": null}, "Sb2": {"isomer_shift_mm_per_s": 1.3, "quadrupole_coupling_mm_per_s": 0.94, "Vzz_1e21_V_per_m2": -2.14, "asymmetry": 0, "Vzz_axis": "along c", "contact_hyperfine_field_T": null}}, "mean_isomer_shift_mm_per_s": 0.05}, "structure": {"origin_choice": 2, "cell": {"a": 4.391, "c": 11.574}, "sites": [["Sr", "2c", 0.25, 0.25, 0.2735], ["Mn", "2a", 0.75, 0.25, 0], ["Sb", "2b", 0.75, 0.25, 0.5], ["Sb", "2c", 0.25, 0.25, 0.8566]], "relaxed_in": "r²SCAN+rVV10", "starting_structure": "a calculated one from the Materials Project"}, "ground_state": {"method": "r²SCAN+rVV10", "program": "dft", "energy_above_hull_meV_per_atom": 0, "magnetic_order": "antiferromagnetic"}, "notes_on_the_results": {"notes": ["At Sb1 the calculation gives a contact hyperfine field of size 3.0 T.", "At Sb2 the calculation gives a contact hyperfine field of zero.", "By Löwdin's projections, Sb1's valence shell holds 1.63 s and 3.43 p electrons, of which the p orbital along the axis of Vzz holds 1.49 electrons, and the two across it 0.97 each on average; Sb2's valence shell holds 1.58 s and 4.20 p electrons, of which the p orbital along the axis of Vzz holds 1.42 electrons, and the two across it 1.39 each on average. These counts move charge from anions to cations, so they compare only between sites with like neighbours, and to about 0.03 electron. In our tests such counts followed large changes of a gradient, but not always those of about 10%. In a few test crystals an s electron was worth about −19 mm/s of shift, and a p electron +1."]}, "run_times": {"this_property": ["r²SCAN+rVV10 single point with electric field gradients (8 atoms, 384 k-points, spin-polarised): 34 s on 16 vCPUs (Intel Xeon).", "r²SCAN+rVV10 single point (8 atoms, 384 k-points, spin-polarised): 27 s on 16 vCPUs (AMD EPYC).", "Together these used 16 vCPU-minutes."]}}